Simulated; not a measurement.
{"formula": "Y5Zn4Ga", "space_group": "P4/mmm", "property": "plasma frequency and Fermi velocity", "method": {"name": "r²SCAN", "program": "The DFT code and BoltzTraP2 26.3.1", "known_error": "In our tests on 28 metals, its plasma frequencies missed the measured ones by 13% in the median and were mostly too high, most of all in the magnets Fe and FeSn, at 1.7 and 2.6 times the measured."}, "notes": ["BoltzTraP2 interpolated the bands from 588 irreducible k-points. The sums over the Fermi surface are at 300 K, without spin–orbit coupling. The plasma frequency is Drude's, unscreened. All electrons are taken to have one mean free path λ, which isn't calculated. Correlations that make electrons heavier are left out."], "structure": {"cell": {"a": 3.564, "c": 17.866}, "sites": [["Y", "1a", 0, 0, 0], ["Y", "2g", 0, 0, 0.1997], ["Y", "2g", 0, 0, 0.3991], ["Zn", "2h", 0.5, 0.5, 0.1004], ["Zn", "2h", 0.5, 0.5, 0.2982], ["Ga", "1d", 0.5, 0.5, 0.5]], "relaxed_in": "r²SCAN", "starting_structure": "a calculated one from the Alexandria database"}, "values": {"plasma_frequency_eV": 3.61, "rms_fermi_velocity_1e5_m_per_s": 3.73, "resistivity_times_mean_free_path_1e-16_ohm_m2": 16.3, "lowest_plasma_frequency_eV": 3.01, "highest_plasma_frequency_eV": 3.87, "resistivity_times_mean_free_path_along_best_axis_1e-16_ohm_m2": 14.2, "resistivity_times_mean_free_path_along_worst_axis_1e-16_ohm_m2": 23.5}, "ground_state": {"method": "r²SCAN", "program": "dft", "energy_above_hull_meV_per_atom": 17, "magnetic_order": "none"}, "notes_on_the_results": {"notes": ["The plasma frequency is 3.87 eV in the ab plane and 3.01 along c, with a root mean square of 3.61. On their own k-mesh, these sums have 0.81 states per eV and atom at the Fermi level.", "The resistivity times λ is 14.2 × 10⁻¹⁶ Ω m² in the ab plane and 23.5 along c, with a harmonic mean of 16.3."]}, "run_times": {"this_property": ["r²SCAN single point with band energies (10 atoms, 256 k-points, bands at 45 k-points): 19 s on 4 vCPUs (AMD EPYC).", "r²SCAN single point with band energies, 6 runs (10 atoms, 256 k-points): from 10 s (bands at 108 k-points) to 16 s (bands at 588 k-points) on 16 vCPUs (AMD EPYC), summing to 78 s.", "BoltzTraP2, band interpolation and Boltzmann transport, 4 runs (10 atoms): from 5 s (10 bands, 45 irreducible k-points) to 7 s (11 bands, 588 irreducible k-points) on 4 vCPUs (AMD EPYC), summing to 23 s.", "Together these used 24 vCPU-minutes."]}}